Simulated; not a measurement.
{"formula": "Fe4Pt5Au", "space_group": "P4/mmm", "property": "relaxed structure and formation energy", "method": {"name": "r²SCAN", "program": "our DFT code", "known_error": "On magnetic metals in our tests, it missed measured formation enthalpies by 0.08 eV per atom and volumes by 2% on average. Its competing phases and elements may have used any of our builds. Put on one zero, their energies agreed within 0.13 meV per atom in nine of ten, but about one magnetic run in fifty ended in another state."}, "notes": ["A learned potential took the relaxation's first steps, and DFT finished it. No distortion of lower symmetry was looked for, except any that an order of spins or orbitals brings, so the crystal may be unstable against one.", "The values with spin–orbit coupling rest on a further run, with no atom moved and the spins started along c. All the others leave it out. In our tests on six compounds, our DFT code and VASP differed by 0.01 eV per atom on average in the coupling's effect on the formation energy.", "The hull is built from a list of measured and predicted phases of these elements, in the same method. Most of those were relaxed by a learned potential and then loosely by DFT, which in a few left the potential's cell as it was.", "In our tests the cohesive energies of 22 transition metals missed by 0.4 eV per atom on average, and a compound carries its elements' errors in proportion.", "The states at the Fermi level are averaged over about 0.1 eV.", "A label such as Fe1 counts that element's sites, in the structure's order.", "The formation energy is relative to ferromagnetic bcc Fe, fcc Pt and fcc Au.", "Our list of phases has no other structure of this formula, so none was compared.", "r²SCAN puts the magnetic metals Cr, Fe and Co too low in energy beside many of their compounds, so one that has been made can seem unstable, most of all where that element is among its competing phases. In our tests, the formation energies of CoSb, Co₂P, Zr₂Co, HfCo₂, FeGe, FeSi and Cr₃Si lay about 0.1 to 0.2 eV per atom above measured ones, but those of Pt's alloys with Cr or Fe (CrPt₃, FePt, FePt₃ and Fe₃Pt) lay about as far below.", "r²SCAN can give a metal moments that are too large, or that the real one lacks, and can choose the wrong order."], "caution": "Some of these results are doubtful; see the notes after them.", "values": {"formation_energy_eV_per_atom": -0.279, "energy_above_hull_meV_per_atom": 19, "cohesive_energy_eV_per_atom": 5.33, "band_gap_eV": 0.0, "states_at_fermi_level_per_eV_per_atom": 0.63, "unenhanced_sommerfeld_coefficient_mJ_per_K2_per_mol_of_atoms": 1.48, "density_g_per_cm3": 16.06, "volume_Å3_per_atom": 14.43, "magnetic_order": "ferromagnetic", "kind_of_order_is_decided_in_this_method": false, "net_moment_μB_per_formula_unit": 14.62, "formation_energy_with_spin_orbit_eV_per_atom": -0.264, "band_gap_with_spin_orbit_eV": 0.0, "states_at_fermi_level_with_spin_orbit_per_eV_per_atom": 0.63, "dimensions_of_bonding": 3, "is_polar": false, "nearest_neighbours_Å": {"Fe–Pt": 2.64, "Au–Au": 2.75}, "neighbours": {"Fe1": "8 Pt at 2.68 Å and 4 Fe at 2.75 Å [cuboctahedron]", "Fe2": "8 Pt (4 at 2.64 and 4 at 2.69 Å) and 4 Fe at 2.75 Å [cuboctahedron]", "Pt1": "8 Fe at 2.68 Å and 4 Pt at 2.75 Å [cuboctahedron]", "Pt2": "8 Fe (4 at 2.68 and 4 at 2.69 Å) and 4 Pt at 2.75 Å [cuboctahedron]", "Pt3": "4 Fe at 2.64 Å, 4 Pt at 2.75 Å and 4 Au at 2.93 Å [cuboctahedron]", "Au": "4 Au at 2.75 Å and 8 Pt at 2.93 Å [cuboctahedron]"}, "shortest_distances_of_other_pairs_Å": {"Fe–Au": 3.97}, "lowest_mixture_of_other_formulas": [{"formula": "FePt", "space_group": "P4/mmm", "share_of_atoms": 0.7, "formation_energy_eV_per_atom": -0.341, "structure_is_from": "the Materials Project"}, {"formula": "FePt3", "space_group": "Pm-3m", "share_of_atoms": 0.2, "formation_energy_eV_per_atom": -0.297, "structure_is_from": "the Materials Project"}, {"formula": "Au", "share_of_atoms": 0.1}], "energy_above_that_mixture_meV_per_atom": 19}, "structure": {"cell": {"a": 2.754, "c": 19.035}, "sites": [["Fe", "2g", 0, 0, 0.097], ["Fe", "2g", 0, 0, 0.2915], ["Pt", "1c", 0.5, 0.5, 0], ["Pt", "2h", 0.5, 0.5, 0.194], ["Pt", "2h", 0.5, 0.5, 0.3849], ["Au", "1b", 0, 0, 0.5]], "relaxed_in": "r²SCAN", "before_relaxation": {"source": "a calculated one from the Alexandria database", "space_group": "P4/mmm", "cell": {"a": 2.75, "c": 19.33}, "sites": [["Fe", "2g", 0, 0, 0.0968], ["Fe", "2g", 0, 0, 0.2907], ["Pt", "1c", 0.5, 0.5, 0], ["Pt", "2h", 0.5, 0.5, 0.1935], ["Pt", "2h", 0.5, 0.5, 0.3843], ["Au", "1b", 0, 0, 0.5]]}}, "notes_on_the_results": {"notes": ["The magnetic order is undecided, since the lowest states are too close to rank with confidence."]}, "run_times": {"relaxation_and_ground_state": ["The learned potential PET-OMat, first guess at the structure, which DFT may not use (10 atoms): 16 s on 4 vCPUs (AMD EPYC).", "Our DFT code, r²SCAN single point, 12 runs (10 atoms): from 11 s (288 k-points, light settings) to 38 s (288 k-points, spin-polarised, light settings) on 4 vCPUs, summing to 4.8 min.", "Our DFT code, r²SCAN single point, 23 runs (spin-polarised): from 9 s (20 atoms, 144 k-points, light settings) to 76 s (40 atoms, 72 k-points, light settings) on 16 vCPUs (AMD EPYC), summing to 8.1 min.", "Our DFT code, r²SCAN relaxation, 2 runs (spin-polarised, 5 steps): 17 s (10 atoms, 256 k-points) and 32 s (20 atoms, 128 k-points) on 16 vCPUs (AMD EPYC).", "Our DFT code, r²SCAN single point, 2 runs (20 atoms, spin-polarised, light settings): 21 s (169 k-points) and 37 s (144 k-points) on 16 vCPUs (AMD EPYC).", "Our DFT code, r²SCAN relaxation (20 atoms, 128 k-points, spin-polarised, 8 steps): 2.6 min on 16 vCPUs (AMD EPYC).", "Our DFT code, r²SCAN single point with band energies (10 atoms, 648 k-points, bands at 177 k-points, spin-polarised): 32 s on 16 vCPUs (AMD EPYC).", "Our DFT code, r²SCAN single point with density of states (10 atoms, 162 k-points, 1,296-point k-mesh for the density of states, spin-polarised): 19 s on 16 vCPUs (AMD EPYC).", "Our DFT code, r²SCAN+SOC single point with density of states (10 atoms, 162 k-points, 1,296-point k-mesh for the density of states): 40 s on 16 vCPUs (AMD EPYC).", "Together these used 4.1 vCPU-hours."]}}